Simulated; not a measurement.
{"material": "amorphous Lu₀.₆Si₀.₄O₁.₇ on GaN", "family": "amorphous insulators on GaN and silicon carbide", "design": {"channel": "GaN", "host": "Lu", "guest": "Si", "share": 0.4, "nitrogen": 0}, "what": "one periodic stack of amorphous Lu₀.₆Si₀.₄O₁.₇ and GaN(0001), with two interfaces", "formula": "Ga120Lu24H18N120O77Si16", "method": "Quenched from the melt with the learned potential PET-MAD, and partly relaxed in r²SCAN with the channel's inner planes held. The barriers use this stack's line-up, HSE06 edges for the channel, and dielectric-dependent PBE0 edges for the vibrating glass. The channel is two mirrored halves, whose backs are capped with hydrogen and face each other across a gap.", "check_against_measurements": {"summary": "Barriers for holes were compared with 18 photoemission values from three groups, mostly of simple oxides on GaN. A change of insulator within one group's values was 0.63 eV off, against 1.03 eV for predicting no change, but among the metal oxides alone it was hardly better than predicting no change. Barriers for electrons failed the same check (1.6 eV off, no better than no change), and oxynitrides, the interface's own dipole and the other properties are unchecked.", "properties": {"barrier for holes": {"bar": "missed, with an error in a change of 0.63 eV, where 0.5 was allowed and predicting no change gives 1.03", "least_change_taken_as_resolved": "0.65 eV"}}, "failed": {"barrier for electrons": "an error in a change of 1.63 eV, against a bar of 0.50 and 1.60 for predicting no change"}}, "known_limit": "Against 12 measured cases on GaN and SiC, ten of this method's conduction edges were within about 0.8 eV, as often high as low. MgO's was about 3 eV too low, and that of an oxide of Al and Ti 1.5 eV too high. So a change in the barrier for electrons between insulators was no better than predicting none.", "caveats": ["By our own rule, a cell is partly crystallised if its cations' strongest Bragg peak is over half a perfect crystal's. Glassy ones have 0.15 to 0.4 of it, and some lie between.", "The hybrid's gaps of these glasses can miss those of real films by about 2 eV either way. Silica's is 9.9 eV against a measured 8.9 (Afanas'ev and Stesmans, 2000), and MgO's barriers on GaN are 2.3 eV for holes and 0.1 for electrons, against a measured 1.2 and 2.8 (Supardan and colleagues, 2019)."], "quench_ps": 13.8, "partly_crystallised": false, "strongest_bragg_peak_of_the_cations": 0.239, "barriers_ev": {"electrons": 2.738, "holes": 0.901}, "r2scan_gap_at_one_k_point_ev": 2.033, "largest_force_left_ev_angstrom": 0.072, "structure_from_learned_potential": {"lattice_angstrom": [[9.567, 5.524, 0.0], [-9.567, 5.524, 0.0], [0.0, 0.0, 44.867]], "sites_fractional": [["Ga", 0.9953, 0.4986, 0.6238], ["Ga", 0.1702, 0.8412, 0.6266], ["Ga", 0.9973, 0.004, 0.6248], ["Ga", 0.1596, 0.3306, 0.6259], ["Ga", 0.3226, 0.6615, 0.6272], ["Ga", 0.3332, 0.1748, 0.6276], ["Ga", 0.4955, 0.5013, 0.6231], ["Ga", 0.6698, 0.8353, 0.6233], ["Ga", 0.4988, 0.0032, 0.6246], ["Ga", 0.6647, 0.3318, 0.6257], ["Ga", 0.8285, 0.661, 0.6226], ["Ga", 0.8312, 0.1689, 0.6231], ["N", 0.1633, 0.6704, 0.6113], ["N", 0.3352, 0.0086, 0.6111], ["N", 0.1643, 0.1672, 0.611], ["N", 0.3272, 0.4994, 0.6115], ["N", 0.4956, 0.8293, 0.6136], ["N", 0.5002, 0.3366, 0.6116], ["N", 0.6635, 0.6668, 0.6094], ["N", 0.8314, 0.0019, 0.6101], ["N", 0.6641, 0.1661, 0.6094], ["N", 0.8295, 0.4962, 0.6099], ["N", 0.997, 0.8337, 0.6126], ["N", 0.9976, 0.3338, 0.61], ["Ga", 0.1665, 0.6676, 0.5677], ["Ga", 0.3337, 0.0018, 0.5677], ["Ga", 0.1671, 0.1671, 0.5676], ["Ga", 0.3319, 0.5, 0.5676], ["Ga", 0.4987, 0.8324, 0.5681], ["Ga", 0.5, 0.3328, 0.5677], ["Ga", 0.6661, 0.6664, 0.5664], ["Ga", 0.8336, 0.0006, 0.5667], ["Ga", 0.6663, 0.1668, 0.5668], ["Ga", 0.8326, 0.4986, 0.5668], ["Ga", 0.0005, 0.8338, 0.5679], ["Ga", 0.0002, 0.3334, 0.5669], ["N", 0.0, 0.5, 0.5532], ["N", 0.1667, 0.8333, 0.5532], ["N", 0.0, 0.0, 0.5532], ["N", 0.1667, 0.3333, 0.5532], ["N", 0.3333, 0.6667, 0.5532], ["N", 0.3333, 0.1667, 0.5532], ["N", 0.5, 0.5, 0.5532], ["N", 0.6667, 0.8333, 0.5532], ["N", 0.5, 0.0, 0.5532], ["N", 0.6667, 0.3333, 0.5532], ["N", 0.8333, 0.6667, 0.5532], ["N", 0.8333, 0.1667, 0.5532], ["Ga", 0.0, 0.5, 0.5096], ["Ga", 0.1667, 0.8333, 0.5096], ["Ga", 0.0, 0.0, 0.5096], ["Ga", 0.1667, 0.3333, 0.5096], ["Ga", 0.3333, 0.6667, 0.5096], ["Ga", 0.3333, 0.1667, 0.5096], ["Ga", 0.5, 0.5, 0.5096], ["Ga", 0.6667, 0.8333, 0.5096], ["Ga", 0.5, 0.0, 0.5096], ["Ga", 0.6667, 0.3333, 0.5096], ["Ga", 0.8333, 0.6667, 0.5096], ["Ga", 0.8333, 0.1667, 0.5096], ["N", 0.1667, 0.6667, 0.4953], ["N", 0.3333, 1.0, 0.4953], ["N", 0.1667, 0.1667, 0.4953], ["N", 0.3333, 0.5, 0.4953], ["N", 0.5, 0.8333, 0.4953], ["N", 0.5, 0.3333, 0.4953], ["N", 0.6667, 0.6667, 0.4953], ["N", 0.8333, 1.0, 0.4953], ["N", 0.6667, 0.1667, 0.4953], ["N", 0.8333, 0.5, 0.4953], ["N", 0.0, 0.8333, 0.4953], ["N", 1.0, 0.3333, 0.4953], ["Ga", 0.1667, 0.6667, 0.4517], ["Ga", 0.3333, 1.0, 0.4517], ["Ga", 0.1667, 0.1667, 0.4517], ["Ga", 0.3333, 0.5, 0.4517], ["Ga", 0.5, 0.8333, 0.4517], ["Ga", 0.5, 0.3333, 0.4517], ["Ga", 0.6667, 0.6667, 0.4517], ["Ga", 0.8333, 1.0, 0.4517], ["Ga", 0.6667, 0.1667, 0.4517], ["Ga", 0.8333, 0.5, 0.4517], ["Ga", 0.0, 0.8333, 0.4517], ["Ga", 1.0, 0.3333, 0.4517], ["N", 0.0, 0.5, 0.4374], ["N", 0.1667, 0.8333, 0.4374], ["N", 0.0, 0.0, 0.4374], ["N", 0.1667, 0.3333, 0.4374], ["N", 0.3333, 0.6667, 0.4374], ["N", 0.3333, 0.1667, 0.4374], ["N", 0.5, 0.5, 0.4374], ["N", 0.6667, 0.8333, 0.4374], ["N", 0.5, 0.0, 0.4374], ["N", 0.6667, 0.3333, 0.4374], ["N", 0.8333, 0.6667, 0.4374], ["N", 0.8333, 0.1667, 0.4374], ["Ga", 0.0, 0.5, 0.3938], ["Ga", 0.1667, 0.8333, 0.3938], ["Ga", 0.0, 0.0, 0.3938], ["Ga", 0.1667, 0.3333, 0.3938], ["Ga", 0.3333, 0.6667, 0.3938], ["Ga", 0.3333, 0.1667, 0.3938], ["Ga", 0.5, 0.5, 0.3938], ["Ga", 0.6667, 0.8333, 0.3938], ["Ga", 0.5, 0.0, 0.3938], ["Ga", 0.6667, 0.3333, 0.3938], ["Ga", 0.8333, 0.6667, 0.3938], ["Ga", 0.8333, 0.1667, 0.3938], ["N", 0.1667, 0.6667, 0.3795], ["N", 0.3333, 1.0, 0.3795], ["N", 0.1667, 0.1667, 0.3795], ["N", 0.3333, 0.5, 0.3795], ["N", 0.5, 0.8333, 0.3795], ["N", 0.5, 0.3333, 0.3795], ["N", 0.6667, 0.6667, 0.3795], ["N", 0.8333, 1.0, 0.3795], ["N", 0.6667, 0.1667, 0.3795], ["N", 0.8333, 0.5, 0.3795], ["N", 0.0, 0.8333, 0.3795], ["N", 1.0, 0.3333, 0.3795], ["H", 0.3333, 1.0, 0.3568], ["H", 0.1667, 0.1667, 0.3568], ["H", 0.3333, 0.5, 0.3568], ["H", 0.5, 0.8333, 0.3568], ["H", 0.6667, 0.6667, 0.3568], ["H", 0.6667, 0.1667, 0.3568], ["H", 0.8333, 0.5, 0.3568], ["H", 0.0, 0.8333, 0.3568], ["H", 1.0, 0.3333, 0.3568], ["Ga", 0.0087, 0.5015, 0.9978], ["Ga", 0.1615, 0.829, 0.0032], ["Ga", 0.008, 0.0022, 0.9982], ["Ga", 0.1661, 0.3345, 0.0029], ["Ga", 0.3352, 0.6725, 0.0003], ["Ga", 0.3359, 0.1737, 0.0024], ["Ga", 0.4977, 0.5013, 0.0023], ["Ga", 0.6682, 0.8361, 0.0072], ["Ga", 0.4934, 0.0055, 0.9988], ["Ga", 0.6714, 0.333, 0.0012], ["Ga", 0.8334, 0.6602, 0.9978], ["Ga", 0.8289, 0.164, 0.9977], ["N", 0.169, 0.6662, 0.0157], ["N", 0.3287, 0.002, 0.0151], ["N", 0.1672, 0.1681, 0.0158], ["N", 0.3328, 0.5058, 0.0157], ["N", 0.5027, 0.841, 0.014], ["N", 0.5062, 0.3371, 0.0152], ["N", 0.6693, 0.6677, 0.0132], ["N", 0.838, 0.0021, 0.0131], ["N", 0.6652, 0.1637, 0.0142], ["N", 0.8399, 0.5004, 0.0138], ["N", 0.9914, 0.8301, 0.0142], ["N", 0.9948, 0.329, 0.0134], ["Ga", 0.1664, 0.6656, 0.0584], ["Ga", 0.3329, 0.0003, 0.0584], ["Ga", 0.1665, 0.1663, 0.0586], ["Ga", 0.3329, 0.5011, 0.0586], ["Ga", 0.4985, 0.8344, 0.0585], ["Ga", 0.5011, 0.3332, 0.0585], ["Ga", 0.6679, 0.6655, 0.0584], ["Ga", 0.8366, 0.0029, 0.058], ["Ga", 0.6667, 0.166, 0.0576], ["Ga", 0.8352, 0.5005, 0.0574], ["Ga", 0.998, 0.8329, 0.0576], ["Ga", 0.9986, 0.3332, 0.0574], ["N", 0.0, 0.5, 0.0722], ["N", 0.1667, 0.8333, 0.0722], ["N", 0.0, 0.0, 0.0722], ["N", 0.1667, 0.3333, 0.0722], ["N", 0.3333, 0.6667, 0.0722], ["N", 0.3333, 0.1667, 0.0722], ["N", 0.5, 0.5, 0.0722], ["N", 0.6667, 0.8333, 0.0722], ["N", 0.5, 0.0, 0.0722], ["N", 0.6667, 0.3333, 0.0722], ["N", 0.8333, 0.6667, 0.0722], ["N", 0.8333, 0.1667, 0.0722], ["Ga", 0.0, 0.5, 0.1158], ["Ga", 0.1667, 0.8333, 0.1158], ["Ga", 0.0, 0.0, 0.1158], ["Ga", 0.1667, 0.3333, 0.1158], ["Ga", 0.3333, 0.6667, 0.1158], ["Ga", 0.3333, 0.1667, 0.1158], ["Ga", 0.5, 0.5, 0.1158], ["Ga", 0.6667, 0.8333, 0.1158], ["Ga", 0.5, 0.0, 0.1158], ["Ga", 0.6667, 0.3333, 0.1158], ["Ga", 0.8333, 0.6667, 0.1158], ["Ga", 0.8333, 0.1667, 0.1158], ["N", 0.1667, 0.6667, 0.13], ["N", 0.3333, 1.0, 0.13], ["N", 0.1667, 0.1667, 0.13], ["N", 0.3333, 0.5, 0.13], ["N", 0.5, 0.8333, 0.13], ["N", 0.5, 0.3333, 0.13], ["N", 0.6667, 0.6667, 0.13], ["N", 0.8333, 1.0, 0.13], ["N", 0.6667, 0.1667, 0.13], ["N", 0.8333, 0.5, 0.13], ["N", 0.0, 0.8333, 0.13], ["N", 1.0, 0.3333, 0.13], ["Ga", 0.1667, 0.6667, 0.1737], ["Ga", 0.3333, 1.0, 0.1737], ["Ga", 0.1667, 0.1667, 0.1737], ["Ga", 0.3333, 0.5, 0.1737], ["Ga", 0.5, 0.8333, 0.1737], ["Ga", 0.5, 0.3333, 0.1737], ["Ga", 0.6667, 0.6667, 0.1737], ["Ga", 0.8333, 1.0, 0.1737], ["Ga", 0.6667, 0.1667, 0.1737], ["Ga", 0.8333, 0.5, 0.1737], ["Ga", 0.0, 0.8333, 0.1737], ["Ga", 1.0, 0.3333, 0.1737], ["N", 0.0, 0.5, 0.1879], ["N", 0.1667, 0.8333, 0.1879], ["N", 0.0, 0.0, 0.1879], ["N", 0.1667, 0.3333, 0.1879], ["N", 0.3333, 0.6667, 0.1879], ["N", 0.3333, 0.1667, 0.1879], ["N", 0.5, 0.5, 0.1879], ["N", 0.6667, 0.8333, 0.1879], ["N", 0.5, 0.0, 0.1879], ["N", 0.6667, 0.3333, 0.1879], ["N", 0.8333, 0.6667, 0.1879], ["N", 0.8333, 0.1667, 0.1879], ["Ga", 0.0, 0.5, 0.2315], ["Ga", 0.1667, 0.8333, 0.2315], ["Ga", 0.0, 0.0, 0.2315], ["Ga", 0.1667, 0.3333, 0.2315], ["Ga", 0.3333, 0.6667, 0.2315], ["Ga", 0.3333, 0.1667, 0.2315], ["Ga", 0.5, 0.5, 0.2315], ["Ga", 0.6667, 0.8333, 0.2315], ["Ga", 0.5, 0.0, 0.2315], ["Ga", 0.6667, 0.3333, 0.2315], ["Ga", 0.8333, 0.6667, 0.2315], ["Ga", 0.8333, 0.1667, 0.2315], ["N", 0.1667, 0.6667, 0.2458], ["N", 0.3333, 1.0, 0.2458], ["N", 0.1667, 0.1667, 0.2458], ["N", 0.3333, 0.5, 0.2458], ["N", 0.5, 0.8333, 0.2458], ["N", 0.5, 0.3333, 0.2458], ["N", 0.6667, 0.6667, 0.2458], ["N", 0.8333, 1.0, 0.2458], ["N", 0.6667, 0.1667, 0.2458], ["N", 0.8333, 0.5, 0.2458], ["N", 0.0, 0.8333, 0.2458], ["N", 1.0, 0.3333, 0.2458], ["H", 0.3333, 1.0, 0.2685], ["H", 0.1667, 0.1667, 0.2685], ["H", 0.3333, 0.5, 0.2685], ["H", 0.5, 0.8333, 0.2685], ["H", 0.6667, 0.6667, 0.2685], ["H", 0.6667, 0.1667, 0.2685], ["H", 0.8333, 0.5, 0.2685], ["H", 0.0, 0.8333, 0.2685], ["H", 1.0, 0.3333, 0.2685], ["O", 0.8119, 0.1635, 0.6644], ["Si", 0.4969, 0.0539, 0.7978], ["O", 0.3608, 0.0483, 0.7179], ["O", 0.1449, 0.3407, 0.6662], ["O", 0.813, 0.6059, 0.9564], ["O", 0.361, 0.7095, 0.96], ["O", 0.561, 0.7585, 0.7599], ["Lu", 0.6379, 0.1356, 0.9306], ["O", 0.4187, 0.5593, 0.7233], ["Lu", 0.3533, 0.8712, 0.6982], ["O", 0.5366, 0.851, 0.7097], ["O", 0.0391, 0.0273, 0.958], ["Lu", 0.9376, 0.0932, 0.9287], ["O", 0.3189, 0.7296, 0.7392], ["O", 0.1358, 0.8156, 0.9638], ["O", 0.7061, 0.8267, 0.8367], ["O", 0.0569, 0.5174, 0.9583], ["Lu", 0.2439, 0.9988, 0.9382], ["O", 0.3985, 0.8843, 0.8005], ["Si", 0.1324, 0.5302, 0.8167], ["Si", 0.4111, 0.7986, 0.9294], ["O", 0.921, 0.1742, 0.7509], ["O", 0.0591, 0.874, 0.7808], ["Lu", 0.1854, 0.4801, 0.926], ["O", 0.2451, 0.9474, 0.8552], ["Lu", 0.4037, 0.316, 0.8023], ["Si", 0.7282, 0.4564, 0.9373], ["O", 0.6619, 0.2949, 0.6656], ["Si", 0.7939, 0.9874, 0.8222], ["O", 0.944, 0.0233, 0.8076], ["O", 0.1103, 0.4413, 0.7125], ["Lu", 0.7094, 0.6316, 0.8338], ["O", 0.4649, 0.0328, 0.9593], ["O", 0.3359, 0.2072, 0.9607], ["O", 0.728, 0.8122, 0.6637], ["O", 0.0987, 0.4138, 0.8423], ["O", 0.3219, 0.2154, 0.6672], ["O", 0.7841, 0.7228, 0.7728], ["O", 0.8313, 0.9843, 0.7124], ["O", 0.3104, 0.3714, 0.9148], ["Si", 0.3382, 0.3495, 0.9491], ["Si", 0.1252, 0.5522, 0.6854], ["Lu", 0.8814, 0.6146, 0.7063], ["O", 0.585, 0.4029, 0.9204], ["O", 0.0694, 0.0341, 0.8717], ["O", 0.802, 0.1289, 0.9565], ["Si", 0.6522, 0.2594, 0.8489], ["O", 0.8901, 0.7498, 0.8623], ["Lu", 0.0744, 0.2019, 0.837], ["O", 0.7037, 0.3654, 0.7826], ["O", 0.3057, 0.8517, 0.9167], ["O", 0.4489, 0.7784, 0.8516], ["O", 0.1037, 0.5789, 0.8953], ["O", 0.7744, 0.6067, 0.6625], ["Lu", 0.19, 0.0342, 0.6938], ["Lu", 0.5629, 0.2469, 0.7389], ["O", 0.6841, 0.2254, 0.8826], ["O", 0.5746, 0.5898, 0.8714], ["Si", 0.951, 0.8726, 0.8858], ["Lu", 0.5964, 0.56, 0.7517], ["O", 0.2117, 0.8874, 0.6655], ["Lu", 0.2112, 0.8841, 0.8104], ["O", 0.4698, 0.4876, 0.9625], ["O", 0.8137, 0.3772, 0.8364], ["O", 0.5734, 0.9138, 0.9211], ["O", 0.1072, 0.6639, 0.7063], ["O", 0.2871, 0.2239, 0.8495], ["O", 0.7032, 0.6867, 0.7101], ["Lu", 0.1221, 0.5666, 0.7508], ["O", 0.9861, 0.4923, 0.6649], ["Si", 0.8389, 0.4455, 0.802], ["O", 0.3308, 0.1315, 0.8987], ["Si", 0.8678, 0.901, 0.6888], ["O", 0.6839, 0.9687, 0.7966], ["O", 0.9853, 0.0245, 0.6661], ["O", 0.3801, 0.6715, 0.9056], ["Si", 0.4571, 0.7181, 0.7316], ["O", 0.1915, 0.3408, 0.9622], ["O", 0.278, 0.6441, 0.6687], ["Lu", 0.4927, 0.7444, 0.8062], ["O", 0.527, 0.5481, 0.8037], ["O", 0.1888, 0.2531, 0.7959], ["O", 0.6933, 0.457, 0.7247], ["O", 0.504, 0.5367, 0.6651], ["O", 0.1492, 0.1849, 0.7192], ["Si", 0.6709, 0.1616, 0.6777], ["O", 0.8352, 0.9062, 0.9011], ["Lu", 0.2704, 0.7566, 0.872], ["Si", 0.2391, 0.0806, 0.8689], ["O", 0.4451, 0.3378, 0.7562], ["O", 0.6981, 0.3268, 0.9602], ["O", 0.5749, 0.0918, 0.7664], ["O", 0.2556, 0.5758, 0.7926], ["O", 0.5288, 0.0191, 0.6658], ["Lu", 0.9297, 0.3843, 0.8791], ["O", 0.8818, 0.6119, 0.8076], ["O", 0.6931, 0.1661, 0.7132], ["O", 0.9673, 0.8429, 0.7016], ["O", 0.9657, 0.6348, 0.7531], ["O", 0.845, 0.4715, 0.9132], ["Lu", 0.3083, 0.3738, 0.6953], ["O", 0.5867, 0.1227, 0.8282], ["O", 0.3749, 0.0994, 0.7984], ["O", 0.574, 0.3504, 0.8453], ["O", 0.0122, 0.2878, 0.906], ["O", 0.8492, 0.1104, 0.8472], ["Lu", 0.025, 0.6634, 0.9304], ["Si", 0.9236, 0.7188, 0.7769], ["Lu", 0.6994, 0.0075, 0.7472], ["O", 0.9918, 0.46, 0.7934], ["Lu", 0.9708, 0.2084, 0.7023], ["O", 0.147, 0.6732, 0.8309], ["Si", 0.6601, 0.6451, 0.6764], ["Lu", 0.4642, 0.3792, 0.884], ["O", 0.0534, 0.8565, 0.9096], ["Lu", 0.0556, 0.1053, 0.7655], ["Lu", 0.5986, 0.7847, 0.8819]]}, "structure_after_r2scan": {"lattice_angstrom": [[9.567, 5.524, 0.0], [-9.567, 5.524, 0.0], [0.0, 0.0, 44.867]], "sites_fractional": [["Ga", 0.9975, 0.4974, 0.624], ["Ga", 0.1723, 0.8396, 0.6267], ["Ga", 0.9972, 0.0008, 0.6264], ["Ga", 0.162, 0.3286, 0.6259], ["Ga", 0.3254, 0.6605, 0.6269], ["Ga", 0.3343, 0.1727, 0.6277], ["Ga", 0.4976, 0.4992, 0.6232], ["Ga", 0.6716, 0.834, 0.6236], ["Ga", 0.5006, 0.0021, 0.6247], ["Ga", 0.6665, 0.3305, 0.6256], ["Ga", 0.8309, 0.6602, 0.6225], ["Ga", 0.8332, 0.1673, 0.6231], ["N", 0.1654, 0.6688, 0.6113], ["N", 0.3373, 0.0074, 0.6111], ["N", 0.1641, 0.1638, 0.6113], ["N", 0.3298, 0.498, 0.6114], ["N", 0.4976, 0.8286, 0.6133], ["N", 0.5018, 0.3349, 0.6114], ["N", 0.6652, 0.6651, 0.6093], ["N", 0.8333, 0.0004, 0.6102], ["N", 0.6662, 0.165, 0.6093], ["N", 0.8318, 0.4952, 0.6099], ["N", 0.999, 0.8326, 0.6126], ["N", 0.9997, 0.3328, 0.6101], ["Ga", 0.1666, 0.6675, 0.5679], ["Ga", 0.334, 0.0019, 0.568], ["Ga", 0.1666, 0.1663, 0.5681], ["Ga", 0.3322, 0.4997, 0.5678], ["Ga", 0.4991, 0.8324, 0.5683], ["Ga", 0.5, 0.3326, 0.5678], ["Ga", 0.6663, 0.6662, 0.5665], ["Ga", 0.8341, 0.0005, 0.5671], ["Ga", 0.6665, 0.1666, 0.5669], ["Ga", 0.8329, 0.4984, 0.567], ["Ga", 0.0008, 0.8341, 0.5682], ["Ga", 0.0004, 0.3334, 0.5672], ["N", 0.0, 0.5, 0.5532], ["N", 0.1667, 0.8333, 0.5532], ["N", 0.0, 0.0, 0.5532], ["N", 0.1667, 0.3333, 0.5532], ["N", 0.3333, 0.6667, 0.5532], ["N", 0.3333, 0.1667, 0.5532], ["N", 0.5, 0.5, 0.5532], ["N", 0.6667, 0.8333, 0.5532], ["N", 0.5, 0.0, 0.5532], ["N", 0.6667, 0.3333, 0.5532], ["N", 0.8333, 0.6667, 0.5532], ["N", 0.8333, 0.1667, 0.5532], ["Ga", 0.0, 0.5, 0.5096], ["Ga", 0.1667, 0.8333, 0.5096], ["Ga", 0.0, 0.0, 0.5096], ["Ga", 0.1667, 0.3333, 0.5096], ["Ga", 0.3333, 0.6667, 0.5096], ["Ga", 0.3333, 0.1667, 0.5096], ["Ga", 0.5, 0.5, 0.5096], ["Ga", 0.6667, 0.8333, 0.5096], ["Ga", 0.5, 0.0, 0.5096], ["Ga", 0.6667, 0.3333, 0.5096], ["Ga", 0.8333, 0.6667, 0.5096], ["Ga", 0.8333, 0.1667, 0.5096], ["N", 0.1667, 0.6667, 0.4953], ["N", 0.3333, 1.0, 0.4953], ["N", 0.1667, 0.1667, 0.4953], ["N", 0.3333, 0.5, 0.4953], ["N", 0.5, 0.8333, 0.4953], ["N", 0.5, 0.3333, 0.4953], ["N", 0.6667, 0.6667, 0.4953], ["N", 0.8333, 1.0, 0.4953], ["N", 0.6667, 0.1667, 0.4953], ["N", 0.8333, 0.5, 0.4953], ["N", 0.0, 0.8333, 0.4953], ["N", 1.0, 0.3333, 0.4953], ["Ga", 0.1667, 0.6667, 0.4517], ["Ga", 0.3333, 1.0, 0.4517], ["Ga", 0.1667, 0.1667, 0.4517], ["Ga", 0.3333, 0.5, 0.4517], ["Ga", 0.5, 0.8333, 0.4517], ["Ga", 0.5, 0.3333, 0.4517], ["Ga", 0.6667, 0.6667, 0.4517], ["Ga", 0.8333, 1.0, 0.4517], ["Ga", 0.6667, 0.1667, 0.4517], ["Ga", 0.8333, 0.5, 0.4517], ["Ga", 0.0, 0.8333, 0.4517], ["Ga", 1.0, 0.3333, 0.4517], ["N", 0.0, 0.5, 0.4374], ["N", 0.1667, 0.8333, 0.4374], ["N", 0.0, 0.0, 0.4374], ["N", 0.1667, 0.3333, 0.4374], ["N", 0.3333, 0.6667, 0.4374], ["N", 0.3333, 0.1667, 0.4374], ["N", 0.5, 0.5, 0.4374], ["N", 0.6667, 0.8333, 0.4374], ["N", 0.5, 0.0, 0.4374], ["N", 0.6667, 0.3333, 0.4374], ["N", 0.8333, 0.6667, 0.4374], ["N", 0.8333, 0.1667, 0.4374], ["Ga", 0.0, 0.5, 0.3938], ["Ga", 0.1667, 0.8333, 0.3938], ["Ga", 0.0, 0.0, 0.3938], ["Ga", 0.1667, 0.3333, 0.3938], ["Ga", 0.3333, 0.6667, 0.3938], ["Ga", 0.3333, 0.1667, 0.3938], ["Ga", 0.5, 0.5, 0.3938], ["Ga", 0.6667, 0.8333, 0.3938], ["Ga", 0.5, 0.0, 0.3938], ["Ga", 0.6667, 0.3333, 0.3938], ["Ga", 0.8333, 0.6667, 0.3938], ["Ga", 0.8333, 0.1667, 0.3938], ["N", 0.1667, 0.6667, 0.3795], ["N", 0.3333, 1.0, 0.3795], ["N", 0.1667, 0.1667, 0.3795], ["N", 0.3333, 0.5, 0.3795], ["N", 0.5, 0.8333, 0.3795], ["N", 0.5, 0.3333, 0.3795], ["N", 0.6667, 0.6667, 0.3795], ["N", 0.8333, 1.0, 0.3795], ["N", 0.6667, 0.1667, 0.3795], ["N", 0.8333, 0.5, 0.3795], ["N", 0.0, 0.8333, 0.3795], ["N", 1.0, 0.3333, 0.3795], ["H", 0.3333, 1.0, 0.3568], ["H", 0.1667, 0.1667, 0.3568], ["H", 0.3333, 0.5, 0.3568], ["H", 0.5, 0.8333, 0.3568], ["H", 0.6667, 0.6667, 0.3568], ["H", 0.6667, 0.1667, 0.3568], ["H", 0.8333, 0.5, 0.3568], ["H", 0.0, 0.8333, 0.3568], ["H", 1.0, 0.3333, 0.3568], ["Ga", 0.0102, 0.5012, 0.9975], ["Ga", 0.1617, 0.8286, 0.0029], ["Ga", 0.0083, 0.0022, 0.9979], ["Ga", 0.1675, 0.3344, 0.0024], ["Ga", 0.3358, 0.6726, 0.0001], ["Ga", 0.3367, 0.1734, 0.0019], ["Ga", 0.4981, 0.501, 0.002], ["Ga", 0.6685, 0.8362, 0.0066], ["Ga", 0.4938, 0.0055, 0.9985], ["Ga", 0.6724, 0.333, 0.0009], ["Ga", 0.8341, 0.6597, 0.9973], ["Ga", 0.8295, 0.1635, 0.9973], ["N", 0.1699, 0.6662, 0.0156], ["N", 0.3291, 0.002, 0.015], ["N", 0.1684, 0.1682, 0.0157], ["N", 0.3336, 0.506, 0.0156], ["N", 0.5033, 0.8413, 0.0141], ["N", 0.507, 0.3369, 0.0151], ["N", 0.6698, 0.6675, 0.0131], ["N", 0.8385, 0.0021, 0.0132], ["N", 0.6662, 0.1638, 0.014], ["N", 0.8409, 0.5004, 0.0137], ["N", 0.9916, 0.8297, 0.0141], ["N", 0.996, 0.3286, 0.0132], ["Ga", 0.1665, 0.6656, 0.0582], ["Ga", 0.3329, 0.0004, 0.0581], ["Ga", 0.1667, 0.1664, 0.0583], ["Ga", 0.3329, 0.5011, 0.0584], ["Ga", 0.4985, 0.8346, 0.0582], ["Ga", 0.5011, 0.3332, 0.0582], ["Ga", 0.668, 0.6655, 0.0581], ["Ga", 0.8366, 0.0029, 0.0577], ["Ga", 0.6667, 0.1659, 0.0573], ["Ga", 0.8354, 0.5006, 0.0571], ["Ga", 0.9979, 0.8328, 0.0574], ["Ga", 0.9987, 0.3331, 0.0571], ["N", 0.0, 0.5, 0.0722], ["N", 0.1667, 0.8333, 0.0722], ["N", 0.0, 0.0, 0.0722], ["N", 0.1667, 0.3333, 0.0722], ["N", 0.3333, 0.6667, 0.0722], ["N", 0.3333, 0.1667, 0.0722], ["N", 0.5, 0.5, 0.0722], ["N", 0.6667, 0.8333, 0.0722], ["N", 0.5, 0.0, 0.0722], ["N", 0.6667, 0.3333, 0.0722], ["N", 0.8333, 0.6667, 0.0722], ["N", 0.8333, 0.1667, 0.0722], ["Ga", 0.0, 0.5, 0.1158], ["Ga", 0.1667, 0.8333, 0.1158], ["Ga", 0.0, 0.0, 0.1158], ["Ga", 0.1667, 0.3333, 0.1158], ["Ga", 0.3333, 0.6667, 0.1158], ["Ga", 0.3333, 0.1667, 0.1158], ["Ga", 0.5, 0.5, 0.1158], ["Ga", 0.6667, 0.8333, 0.1158], ["Ga", 0.5, 0.0, 0.1158], ["Ga", 0.6667, 0.3333, 0.1158], ["Ga", 0.8333, 0.6667, 0.1158], ["Ga", 0.8333, 0.1667, 0.1158], ["N", 0.1667, 0.6667, 0.13], ["N", 0.3333, 1.0, 0.13], ["N", 0.1667, 0.1667, 0.13], ["N", 0.3333, 0.5, 0.13], ["N", 0.5, 0.8333, 0.13], ["N", 0.5, 0.3333, 0.13], ["N", 0.6667, 0.6667, 0.13], ["N", 0.8333, 1.0, 0.13], ["N", 0.6667, 0.1667, 0.13], ["N", 0.8333, 0.5, 0.13], ["N", 0.0, 0.8333, 0.13], ["N", 1.0, 0.3333, 0.13], ["Ga", 0.1667, 0.6667, 0.1737], ["Ga", 0.3333, 1.0, 0.1737], ["Ga", 0.1667, 0.1667, 0.1737], ["Ga", 0.3333, 0.5, 0.1737], ["Ga", 0.5, 0.8333, 0.1737], ["Ga", 0.5, 0.3333, 0.1737], ["Ga", 0.6667, 0.6667, 0.1737], ["Ga", 0.8333, 1.0, 0.1737], ["Ga", 0.6667, 0.1667, 0.1737], ["Ga", 0.8333, 0.5, 0.1737], ["Ga", 0.0, 0.8333, 0.1737], ["Ga", 1.0, 0.3333, 0.1737], ["N", 0.0, 0.5, 0.1879], ["N", 0.1667, 0.8333, 0.1879], ["N", 0.0, 0.0, 0.1879], ["N", 0.1667, 0.3333, 0.1879], ["N", 0.3333, 0.6667, 0.1879], ["N", 0.3333, 0.1667, 0.1879], ["N", 0.5, 0.5, 0.1879], ["N", 0.6667, 0.8333, 0.1879], ["N", 0.5, 0.0, 0.1879], ["N", 0.6667, 0.3333, 0.1879], ["N", 0.8333, 0.6667, 0.1879], ["N", 0.8333, 0.1667, 0.1879], ["Ga", 0.0, 0.5, 0.2315], ["Ga", 0.1667, 0.8333, 0.2315], ["Ga", 0.0, 0.0, 0.2315], ["Ga", 0.1667, 0.3333, 0.2315], ["Ga", 0.3333, 0.6667, 0.2315], ["Ga", 0.3333, 0.1667, 0.2315], ["Ga", 0.5, 0.5, 0.2315], ["Ga", 0.6667, 0.8333, 0.2315], ["Ga", 0.5, 0.0, 0.2315], ["Ga", 0.6667, 0.3333, 0.2315], ["Ga", 0.8333, 0.6667, 0.2315], ["Ga", 0.8333, 0.1667, 0.2315], ["N", 0.1667, 0.6667, 0.2458], ["N", 0.3333, 1.0, 0.2458], ["N", 0.1667, 0.1667, 0.2458], ["N", 0.3333, 0.5, 0.2458], ["N", 0.5, 0.8333, 0.2458], ["N", 0.5, 0.3333, 0.2458], ["N", 0.6667, 0.6667, 0.2458], ["N", 0.8333, 1.0, 0.2458], ["N", 0.6667, 0.1667, 0.2458], ["N", 0.8333, 0.5, 0.2458], ["N", 0.0, 0.8333, 0.2458], ["N", 1.0, 0.3333, 0.2458], ["H", 0.3333, 1.0, 0.2685], ["H", 0.1667, 0.1667, 0.2685], ["H", 0.3333, 0.5, 0.2685], ["H", 0.5, 0.8333, 0.2685], ["H", 0.6667, 0.6667, 0.2685], ["H", 0.6667, 0.1667, 0.2685], ["H", 0.8333, 0.5, 0.2685], ["H", 0.0, 0.8333, 0.2685], ["H", 1.0, 0.3333, 0.2685], ["O", 0.8152, 0.1614, 0.6642], ["Si", 0.4997, 0.0523, 0.7971], ["O", 0.3656, 0.0472, 0.7175], ["O", 0.1494, 0.3363, 0.6661], ["O", 0.8129, 0.6038, 0.9562], ["O", 0.3665, 0.7111, 0.9603], ["O", 0.5708, 0.759, 0.7595], ["Lu", 0.6378, 0.134, 0.93], ["O", 0.4333, 0.5647, 0.7218], ["Lu", 0.3569, 0.8691, 0.6987], ["O", 0.5445, 0.8557, 0.7098], ["O", 0.0361, 0.0257, 0.9579], ["Lu", 0.9352, 0.088, 0.9277], ["O", 0.3265, 0.7262, 0.7393], ["O", 0.136, 0.814, 0.9637], ["O", 0.7067, 0.8261, 0.8361], ["O", 0.0607, 0.516, 0.9583], ["Lu", 0.2471, 0.996, 0.9376], ["O", 0.4021, 0.8823, 0.799], ["Si", 0.1348, 0.5267, 0.8165], ["Si", 0.4139, 0.796, 0.9292], ["O", 0.9274, 0.1798, 0.7503], ["O", 0.0614, 0.8698, 0.7805], ["Lu", 0.1877, 0.4764, 0.9253], ["O", 0.2458, 0.9446, 0.8547], ["Lu", 0.4053, 0.3137, 0.8015], ["Si", 0.7284, 0.4541, 0.9369], ["O", 0.6671, 0.2949, 0.6653], ["Si", 0.7954, 0.9875, 0.8219], ["O", 0.9446, 0.0226, 0.807], ["O", 0.1197, 0.4388, 0.7123], ["Lu", 0.7152, 0.6338, 0.8318], ["O", 0.4656, 0.0329, 0.9592], ["O", 0.3369, 0.2044, 0.9604], ["O", 0.7253, 0.8085, 0.6631], ["O", 0.1009, 0.4114, 0.8424], ["O", 0.324, 0.212, 0.6671], ["O", 0.7869, 0.7156, 0.7744], ["O", 0.8394, 0.9814, 0.7144], ["O", 0.3141, 0.3698, 0.9144], ["Si", 0.3416, 0.3479, 0.9487], ["Si", 0.133, 0.5496, 0.6854], ["Lu", 0.8917, 0.6123, 0.7058], ["O", 0.5847, 0.4, 0.9201], ["O", 0.0722, 0.0329, 0.8721], ["O", 0.8013, 0.126, 0.9563], ["Si", 0.6532, 0.2534, 0.8485], ["O", 0.8961, 0.7522, 0.8605], ["Lu", 0.0769, 0.1997, 0.8368], ["O", 0.7084, 0.3689, 0.7817], ["O", 0.3079, 0.8488, 0.9165], ["O", 0.448, 0.7729, 0.8512], ["O", 0.1047, 0.5751, 0.8951], ["O", 0.7808, 0.6078, 0.6624], ["Lu", 0.1918, 0.0308, 0.6942], ["Lu", 0.5681, 0.2498, 0.7382], ["O", 0.6861, 0.2219, 0.8823], ["O", 0.58, 0.5878, 0.8701], ["Si", 0.9533, 0.8702, 0.8851], ["Lu", 0.6002, 0.5607, 0.752], ["O", 0.2149, 0.8837, 0.6655], ["Lu", 0.2146, 0.881, 0.8096], ["O", 0.4733, 0.4858, 0.9623], ["O", 0.8144, 0.3703, 0.8358], ["O", 0.576, 0.9125, 0.9208], ["O", 0.1168, 0.6616, 0.7065], ["O", 0.2888, 0.2215, 0.8494], ["O", 0.7223, 0.7052, 0.7087], ["Lu", 0.1289, 0.5627, 0.7508], ["O", 0.9926, 0.4918, 0.6651], ["Si", 0.8424, 0.4419, 0.8017], ["O", 0.334, 0.128, 0.8984], ["Si", 0.8625, 0.8833, 0.692], ["O", 0.6861, 0.9711, 0.7964], ["O", 0.9813, 0.0103, 0.6677], ["O", 0.3824, 0.668, 0.9058], ["Si", 0.4673, 0.7211, 0.7313], ["O", 0.1963, 0.3413, 0.962], ["O", 0.2843, 0.6413, 0.6682], ["Lu", 0.4935, 0.7425, 0.8057], ["O", 0.5287, 0.5452, 0.8028], ["O", 0.1912, 0.2519, 0.7957], ["O", 0.6955, 0.4637, 0.7234], ["O", 0.5089, 0.5301, 0.6654], ["O", 0.1543, 0.1832, 0.7191], ["Si", 0.6747, 0.1607, 0.6775], ["O", 0.8347, 0.8996, 0.9004], ["Lu", 0.2712, 0.754, 0.8715], ["Si", 0.2415, 0.078, 0.8687], ["O", 0.4476, 0.338, 0.7552], ["O", 0.6984, 0.3251, 0.9601], ["O", 0.5794, 0.0961, 0.766], ["O", 0.2593, 0.5725, 0.7927], ["O", 0.5317, 0.0187, 0.6657], ["Lu", 0.9309, 0.3803, 0.8786], ["O", 0.8896, 0.6086, 0.8079], ["O", 0.6978, 0.1677, 0.7129], ["O", 0.9774, 0.8398, 0.7036], ["O", 0.9698, 0.6302, 0.753], ["O", 0.8455, 0.4688, 0.9131], ["Lu", 0.3138, 0.3713, 0.696], ["O", 0.5872, 0.1164, 0.8281], ["O", 0.3777, 0.0977, 0.7981], ["O", 0.574, 0.343, 0.845], ["O", 0.0134, 0.2846, 0.9058], ["O", 0.8518, 0.1091, 0.8474], ["Lu", 0.0265, 0.6599, 0.93], ["Si", 0.9282, 0.7135, 0.777], ["Lu", 0.7049, 0.0119, 0.7473], ["O", 0.9949, 0.4549, 0.7932], ["Lu", 0.9753, 0.2028, 0.7016], ["O", 0.1497, 0.67, 0.8304], ["Si", 0.6642, 0.6441, 0.6759], ["Lu", 0.4679, 0.3787, 0.8828], ["O", 0.0535, 0.8524, 0.9093], ["Lu", 0.0572, 0.1057, 0.765], ["Lu", 0.5996, 0.7799, 0.8812]]}, "definitions": "The barrier for holes is the channel's valence edge less the insulator's, and that for electrons is the insulator's conduction edge less the channel's. By our own rule, the glass's valence edge passes over one filled level for every 20 anions, which in oxides usually puts it 0.2 to 0.7 eV under the highest, and with nitrogen can put it further. Its conduction edge passes over up to as many empty levels that are spread over fewer than ten atoms.", "run_times": ["r²SCAN and HSE06 on the channel's crystal (4 atoms): 11 s on 16 vCPUs (Intel Xeon).", "melt, quench and vibrations of the glass with PET-MAD, 6 runs (108 atoms): 1,813 to 1,977 s each on 4 vCPUs (AMD EPYC, Intel Xeon).", "r²SCAN relaxation of the glass in the DFT code, 6 runs (108 atoms): 291 to 791 s each on 16 vCPUs (AMD EPYC).", "levels of the glass in the DFT code, once with HSE06 and twice with dielectric-dependent PBE0, 6 runs (108 atoms): 370 to 721 s each on 16 vCPUs (AMD EPYC, Intel Xeon).", "melt and quench of the insulator on the channel with PET-MAD, 10 runs (285 atoms): 726 to 1,690 s each on 16 vCPUs (AMD EPYC, Intel Xeon).", "r²SCAN relaxation of the stack in the DFT code, 10 runs (375 atoms): 449 to 918 s each on 16 vCPUs (AMD EPYC, Intel Xeon)."]}